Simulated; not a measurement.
{"subject": "A step of wet etching: the Si–Si bond of Si(SiH₃)(NH₂)(OH)–SiH₃, attacked in water by water, with 3 further water molecules", "context": "The cluster is a free molecule that stands for one site of silicon with nitrogen, with no lattice to hold it. The etchant is met in rinses and every aqueous bath. Clusters and etchants are crossed systematically, so this needn't be a workable etch, and one step's rate isn't a film's etch rate.", "cluster_smiles": "N[Si:1](O)([SiH3])[SiH3:2]", "etchant_smiles": "[OH2:3]", "numbered_atoms": "1 is the centre, 2 leaves it, and 3 or an atom like it attacks. Protons on N, O, S and halogens are free to move, so the names are of the starting forms.", "total_charge": 0, "method": {"search": "A learned potential (OrbMol-v2), with a correction for the solvent that we fitted to DFT, searched at random for the complexes, intermediates and saddles, with protons passing directly or by way of the other molecules. It kept only paths on which the named etchant breaks the named bond, though a water may bind the centre too, and which leave the cluster's other bonds whole. So an attack by another of the molecules, on another bond or on a capping group may be faster. Most of that search ran on a quicker network that we taught to copy the potential, which then refined the lowest. All structures are closed shells, so no path by way of radicals, or of the solid's own electrons and holes, was searched.", "structures_and_vibrations": "B3LYP-D4 in PySCF, in a C-PCM continuum of water with SMD's radii (but at least 2 Å for metals), then converged the lowest candidates, followed each saddle downhill to both its ends by relaxations in short steps, and gave the vibrations, by differences of its forces. Its basis is def2-SVP on H to F, and def2-TZVP on heavier atoms without the main groups' f functions, with diffuse functions on N, chalcogens and halogens. Every structure, vibration and energy here is from DFT or beyond. ", "energies": "Final energies are single points by PySCF, in the def2-TZVPD basis with density fitting, in SMD's continuum of water at 25 °C, with SMD18's radii for Br and I and at least 2 Å for each metal. Elements past Kr have def2's scalar-relativistic core potentials, and there is no other relativity, no spin–orbit coupling and no counterpoise correction. The second continuum is C-PCM, with 1.2 times the van der Waals radii (1.32 Å for H, and at least 2.4 Å for metals) and no surface tensions. The values in a vacuum are on the same structures. There most ions with two or more negative charges don't bind their last electrons, which only the basis holds in. CCSD(T) is a composite estimate of its basis limit in a vacuum, with ωB97M-V's solvation energy added: Hartree–Fock in quadruple zeta, MP2's correlation extrapolated from triple and quadruple zeta (both by PySCF), and Psi4's DLPNO-CCSD(T) less its local MP2 in triple zeta, with its normal cut-offs, but for a tight one on pairs and looser ones on triples. The bases are jun-cc-pV(n+d)Z for H, B to F and Al to Cl, cc-pwCVnZ for the d block, and aug-cc-pwCVnZ less its highest diffuse shell for the heavier p block, with core potentials from Cu on. The d block's outer cores and the heavier p block's d shells are correlated, and other cores are frozen. On 14 small reactions of ours, the local approximation was 0.014 eV (0.6% of their mean size) from canonical CCSD(T) on average, and at most 0.04 eV (3%), and bound every complex a little too weakly.", "charges_and_bond_orders": "Charges, Wiberg's bond orders (both in intrinsic atomic orbitals) and frontier levels are ωB97M-V's in SMD. Atoms are numbered by their lines in that point's own structure, and angles are in degrees.", "free_energies": "A free energy adds to each method's energy the zero-point and thermal terms of a rigid rotor and harmonic oscillator, with Grimme's free-rotor entropy for soft modes, at 1 mol/L. Each state is the lowest arrangement that was found for it, with no symmetry number or entropy of conformers, so values are for one bond. Changes of conformer and of hydrogen bonds, the moves of protons away from an intermediate's centre or within the reactants' and products' complexes, and a metal's uptake of water are all taken to be fast.", "barriers_and_rates": "The barrier is the largest rise in free energy along the path, from the separate reactants, their complex, or any intermediate that is reached before that rise's top. B3LYP-D4, with estimated thermal terms, judges which minima off the path are so reached. But where such a minimum seemed deep enough to raise the barrier, and its way in lay within about 30 kJ/mol of that top, ωB97M-V at 25 °C settles it for all methods. Every method's barrier is along the path that is lowest by ωB97M-V, which needn't be its own lowest. Rates are Eyring's, with no tunnelling or recrossing. The continuum is that of pure water at 25 °C at every temperature, which is a rough stand-in for a hot or concentrated bath, and its own entropy is counted in the energy. Bringing molecules together costs a gas's entropy here, so a barrier from the separate reactants probably grows too fast with temperature, by roughly 15 kJ/mol in 100 K, and these rates give no reliable activation energy."}, "known_errors": "These calculations missed their check against measurements, in every method. On 31 measured rates of molecules in water, ωB97M-V's barriers are 13 kJ/mol (17%) off on average, which is over a hundredfold in rate. It orders 49 of 53 clearly different pairs of molecules' rates rightly, but its differences are about as far off as the measured ones are large. Against 19 etch rates of Si, Ge and their compounds, each taken as one site's barrier, it's 27 kJ/mol (30%) off, and orders only 16 of 21 clear pairs rightly, so it doesn't predict selectivities. Its 22 activation energies are 30 kJ/mol (51%) too low on average. No molecule tested an oxidation, fluoride's attack on Si, or any bond of Si or Ge but Si–O, and nothing tested HfO₂, ZrO₂, a low-k film or any III–V compound but AlN. For Si–Si and Si–H bonds, ωB97M-V's barriers are 4 kJ/mol (5%) off on average against five etch rates of silicon, in baths with no oxidant. In our own tests, three new searches in place of the one, with an earlier and less thorough way of following them up, moved 102 barriers by 4 kJ/mol (6%) on average, 13 of them by over 10, and by at most 26. Converging and vibrating the structures again in a triple-zeta basis on every atom moved 21 smaller cases' barriers by 1.2 kJ/mol (1.4%) on average, and by at most 4. The forces leave out the grid's response. Adding it, on a finer grid, moved 34 structures' free energies by 0.3 kJ/mol on average (0.4% of a typical barrier), and by at most 3.", "separate_reactants": {"about": "The zero of every level is the cluster alone at 1 mol/L, and the etchant together with its waters at 13.8 mol/L, which is pure water's 55.3 shared among such clusters, each in the continuum.", "cluster": {"centre": "Si2", "centre's_charge": 0.99, "centre's_neighbours": [{"atoms": "Si2–Si5", "group": "SiH₃, which leaves", "length_ang": 2.347, "bond_order": 0.95, "charge": 0.35}, {"atoms": "Si2–N1", "group": "NH₂", "length_ang": 1.716, "bond_order": 0.89, "charge": -1.03, "hydrogen_bonds_accepted": 0, "angle_from_the_leaving_atom": 108}, {"atoms": "Si2–O3", "group": "OH", "length_ang": 1.679, "bond_order": 0.71, "charge": -0.92, "hydrogen_bonds_accepted": 0, "angle_from_the_leaving_atom": 103}, {"atoms": "Si2–Si4", "group": "SiH₃", "length_ang": 2.353, "bond_order": 0.94, "charge": 0.33, "angle_from_the_leaving_atom": 114}], "highest_filled_eV": -9.282, "lowest_empty_eV": 0.883}, "etchant_with_its_waters": {"molecules": "4 H₂O", "highest_filled_eV": -11.552}}, "mechanism": "associative: the centre takes a new group, and the bond breaks afterwards", "lowest_path_found": [{"point": "the reactants' complex", "molecules": "Si₃H₉NO + 4 H₂O", "free_energy_at_25_C_kJ_per_mol": {"ωB97M-V": 15.8, "PBE0-D3(BJ)": 7.8, "r²SCAN-D4": 7.3, "LC-ωPBE-D3(BJ)": 16.0, "CCSD(T)": 16.6, "ωB97M-V in C-PCM": 17.0}, "energy_without_thermal_terms_by_ωB97M-V_kJ_per_mol": -33.5, "centre": "Si2", "centre's_charge": 1.01, "centre's_neighbours": [{"atoms": "Si2–Si5", "group": "SiH₃, which leaves", "length_ang": 2.355, "bond_order": 0.93, "charge": 0.34}, {"atoms": "Si2–N1", "group": "NH₂", "length_ang": 1.754, "bond_order": 0.78, "charge": -1.0, "hydrogen_bonds_accepted": 1, "angle_from_the_leaving_atom": 113}, {"atoms": "Si2–O3", "group": "OH", "length_ang": 1.652, "bond_order": 0.79, "charge": -0.93, "hydrogen_bonds_accepted": 0, "angle_from_the_leaving_atom": 105}, {"atoms": "Si2–Si4", "group": "SiH₃", "length_ang": 2.359, "bond_order": 0.93, "charge": 0.32, "angle_from_the_leaving_atom": 111}], "imaginary_modes_counted_as_real_per_cm": ["14i"]}, {"point": "saddle 1", "what": "Between the two ends of its descents, Si2–O7 forms, H22 moves from O9 to O3 and H24 moves from O7 to O9.", "unstable_mode_per_cm": "236i", "that_mode_mostly_changes": ["O9–H24", "O9–H22", "Si2–O7"], "free_energy_at_25_C_kJ_per_mol": {"ωB97M-V": 72.7, "PBE0-D3(BJ)": 63.8, "r²SCAN-D4": 56.8, "LC-ωPBE-D3(BJ)": 66.7, "CCSD(T)": 83.1, "ωB97M-V in C-PCM": 77.3}, "energy_without_thermal_terms_by_ωB97M-V_kJ_per_mol": 19.1, "centre": "Si2", "centre's_charge": 0.98, "centre's_neighbours": [{"atoms": "Si2–Si5", "group": "SiH₃, which leaves", "length_ang": 2.345, "bond_order": 0.93, "charge": 0.35}, {"atoms": "Si2–N1", "group": "NH₃", "length_ang": 1.938, "bond_order": 0.51, "charge": -0.77, "hydrogen_bonds_accepted": 0, "angle_from_the_leaving_atom": 98}, {"atoms": "Si2–O3", "group": "OH", "length_ang": 1.651, "bond_order": 0.79, "charge": -0.92, "hydrogen_bonds_accepted": 1, "angle_from_the_leaving_atom": 119}, {"atoms": "Si2–Si4", "group": "SiH₃", "length_ang": 2.348, "bond_order": 0.94, "charge": 0.35, "angle_from_the_leaving_atom": 120}, {"atoms": "Si2–O7", "group": "OH₂", "length_ang": 2.235, "bond_order": 0.24, "charge": -0.78, "hydrogen_bonds_accepted": 0, "angle_from_the_leaving_atom": 81}], "other_changing_bonds": [{"atoms": "O3–H22", "length_ang": 1.064, "bond_order": 0.59}, {"atoms": "O7–H24", "length_ang": 1.073, "bond_order": 0.58}, {"atoms": "O9–H22", "length_ang": 1.44, "bond_order": 0.26}, {"atoms": "O9–H24", "length_ang": 1.416, "bond_order": 0.27}]}, {"point": "intermediate 1", "what": "an adduct", "molecules": "Si₃H₁₁NO₂ + 3 H₂O", "free_energy_at_25_C_kJ_per_mol": {"ωB97M-V": 1.2, "PBE0-D3(BJ)": 3.4, "r²SCAN-D4": -0.6, "LC-ωPBE-D3(BJ)": 1.5, "CCSD(T)": 6.3, "ωB97M-V in C-PCM": 7.0}, "energy_without_thermal_terms_by_ωB97M-V_kJ_per_mol": -56.2, "centre": "Si2", "centre's_charge": 1.03, "centre's_neighbours": [{"atoms": "Si2–Si5", "group": "SiH₃, which leaves", "length_ang": 2.353, "bond_order": 0.93, "charge": 0.32}, {"atoms": "Si2–N1", "group": "NH₃", "length_ang": 2.252, "bond_order": 0.29, "charge": -0.79, "hydrogen_bonds_accepted": 0, "angle_from_the_leaving_atom": 84}, {"atoms": "Si2–O3", "group": "OH", "length_ang": 1.701, "bond_order": 0.68, "charge": -0.87, "hydrogen_bonds_accepted": 1, "angle_from_the_leaving_atom": 119}, {"atoms": "Si2–Si4", "group": "SiH₃", "length_ang": 2.357, "bond_order": 0.92, "charge": 0.33, "angle_from_the_leaving_atom": 119}, {"atoms": "Si2–O7", "group": "OH", "length_ang": 1.743, "bond_order": 0.62, "charge": -0.9, "hydrogen_bonds_accepted": 1, "angle_from_the_leaving_atom": 95}]}, {"point": "saddle 2", "what": "Between the two ends of its descents, Si2–Si5 breaks and H12 moves from O3 to Si5.", "unstable_mode_per_cm": "80i", "that_mode_mostly_changes": ["Si2–Si5", "Si5–H12"], "free_energy_at_25_C_kJ_per_mol": {"ωB97M-V": 48.2, "PBE0-D3(BJ)": 48.2, "r²SCAN-D4": 44.9, "LC-ωPBE-D3(BJ)": 63.2, "CCSD(T)": 58.8, "ωB97M-V in C-PCM": 49.7}, "energy_without_thermal_terms_by_ωB97M-V_kJ_per_mol": -7.3, "centre": "Si2", "centre's_charge": 1.41, "centre's_neighbours": [{"atoms": "Si2–Si5", "group": "SiH₃, which leaves", "length_ang": 3.365, "bond_order": 0.16, "charge": -0.26}, {"atoms": "Si2–N1", "group": "NH₃", "length_ang": 1.873, "bond_order": 0.55, "charge": -0.78, "hydrogen_bonds_accepted": 0, "angle_from_the_leaving_atom": 168}, {"atoms": "Si2–O3", "group": "OH", "length_ang": 1.656, "bond_order": 0.73, "charge": -0.88, "hydrogen_bonds_accepted": 1, "angle_from_the_leaving_atom": 75}, {"atoms": "Si2–Si4", "group": "SiH₃", "length_ang": 2.326, "bond_order": 0.94, "charge": 0.35, "angle_from_the_leaving_atom": 74}, {"atoms": "Si2–O8", "group": "OH", "length_ang": 1.624, "bond_order": 0.83, "charge": -0.92, "hydrogen_bonds_accepted": 0, "angle_from_the_leaving_atom": 88}], "other_changing_bonds": [{"atoms": "Si5–H12", "length_ang": 2.529, "bond_order": 0.08}]}, {"point": "the products' complex", "molecules": "Si₂H₉NO₃ + SiH₄ + 2 H₂O", "free_energy_at_25_C_kJ_per_mol": {"ωB97M-V": -109.6, "PBE0-D3(BJ)": -86.8, "r²SCAN-D4": -106.4, "LC-ωPBE-D3(BJ)": -97.9, "CCSD(T)": -101.9, "ωB97M-V in C-PCM": -106.0}, "energy_without_thermal_terms_by_ωB97M-V_kJ_per_mol": -161.5, "centre": "Si2", "centre's_charge": 1.5, "centre's_neighbours": [{"atoms": "Si2–Si5", "group": "SiH₄, which leaves", "length_ang": 5.196, "bond_order": 0, "charge": 0.57}, {"atoms": "Si2–N1", "group": "NH₃", "length_ang": 2.048, "bond_order": 0.38, "charge": -0.76, "hydrogen_bonds_accepted": 0}, {"atoms": "Si2–O3", "group": "OH", "length_ang": 1.681, "bond_order": 0.7, "charge": -0.92, "hydrogen_bonds_accepted": 0}, {"atoms": "Si2–Si4", "group": "SiH₃", "length_ang": 2.36, "bond_order": 0.87, "charge": 0.25}, {"atoms": "Si2–O6", "group": "OH", "length_ang": 1.67, "bond_order": 0.73, "charge": -0.94, "hydrogen_bonds_accepted": 0}, {"atoms": "Si2–O7", "group": "OH", "length_ang": 1.767, "bond_order": 0.57, "charge": -0.9, "hydrogen_bonds_accepted": 1}]}], "barrier": {"at_25_C_kJ_per_mol": {"ωB97M-V": 72.7, "PBE0-D3(BJ)": 63.8, "r²SCAN-D4": 56.8, "LC-ωPBE-D3(BJ)": 66.7, "CCSD(T)": 83.1, "ωB97M-V in C-PCM": 77.3}, "range_over_the_methods_kJ_per_mol": 26.3, "that_range_as_percent_of_ωB97M-V's_barrier": 36, "by_ωB97M-V_it_runs": "from the separate reactants to saddle 1", "its_parts_by_ωB97M-V_kJ_per_mol": {"energy_in_a_vacuum": 53.3, "the_continuum": -34.2, "zero_point_energy": 5.8, "thermal_enthalpy": -4.0, "minus_T_times_entropy": 51.8}, "the_same_rise_by_the_structures'_B3LYP-D4_kJ_per_mol": 67.3}, "rates": [{"celsius": 25, "barrier_by_ωB97M-V_kJ_per_mol": 72.7, "log10_of_the_rate_per_second_in_pure_water": {"ωB97M-V": 0.1, "PBE0-D3(BJ)": 1.6, "r²SCAN-D4": 2.8, "LC-ωPBE-D3(BJ)": 1.1, "CCSD(T)": -1.8, "ωB97M-V in C-PCM": -0.8}}, {"celsius": 80, "barrier_by_ωB97M-V_kJ_per_mol": 82.7, "log10_of_the_rate_per_second_in_pure_water": {"ωB97M-V": 0.6, "PBE0-D3(BJ)": 1.9, "r²SCAN-D4": 3.0, "LC-ωPBE-D3(BJ)": 1.5, "CCSD(T)": -0.9, "ωB97M-V in C-PCM": -0.1}}, {"celsius": 160, "barrier_by_ωB97M-V_kJ_per_mol": 97.4, "log10_of_the_rate_per_second_in_pure_water": {"ωB97M-V": 1.2, "PBE0-D3(BJ)": 2.3, "r²SCAN-D4": 3.1, "LC-ωPBE-D3(BJ)": 1.9, "CCSD(T)": 0.0, "ωB97M-V in C-PCM": 0.6}}], "net_reaction": {"about": "That bond's reaction with the neutral reagent, between separate molecules in the continuum with no explicit water, each at 1 mol/L but for water, which is pure. Against eight measured equilibria, ωB97M-V's net reactions are 28 kJ/mol (109%) too favourable for the four in which HF replaces a borate's OH, and 6 (47%) off on average for the rest.", "smiles": "N[Si](O)([SiH3])[SiH3] + O >> N[Si](O)(O)[SiH3] + [SiH4]", "free_energy_at_25_C_kJ_per_mol": {"ωB97M-V": -121.1, "PBE0-D3(BJ)": -100.2, "r²SCAN-D4": -116.6, "LC-ωPBE-D3(BJ)": -105.9, "CCSD(T)": -115.7, "ωB97M-V in C-PCM": -125.4}, "energy_without_thermal_terms_by_ωB97M-V_kJ_per_mol": -107.2}, "other_saddles_or_held_points": {"about": "These are the structures' own B3LYP-D4 energies, with no thermal terms, above the reactants' complex. None is on the paths above.", "list": [{"between": ["the products' complex", "an intermediate with the bond broken and a new group on the centre"], "is_a_saddle": true, "energy_kJ_per_mol": 42.7, "changing_bonds_ang": ["Si–H 1.90", "O–H 1.18"]}, {"between": ["intermediate 1", "an intermediate with the bond broken and a new group on the centre"], "is_a_saddle": true, "energy_kJ_per_mol": 45.8, "changing_bonds_ang": ["Si–Si 3.44"]}]}, "starts_in_the_search": 10370, "series": ["Si(SiH₃)(OH)R–SiH₃, in which what changes is the group R on the centre", "Si(SiH₃)(NH₂)(OH)–SiH₃ with each etchant"], "structures_ang": {"the separate cluster": ["N -0.130 -1.773 -0.620", "Si -0.408 -0.164 -0.096", "O -2.001 0.362 -0.163", "Si 0.940 1.216 -1.443", "Si 0.108 -0.034 2.190", "H -0.470 -2.575 -0.091", "H -0.030 -2.004 -1.608", "H -2.424 0.416 -1.035", "H 0.688 2.652 -1.148", "H 2.383 0.941 -1.206", "H 0.658 0.987 -2.888", "H 1.565 -0.252 2.401", "H -0.247 1.299 2.747", "H -0.632 -1.072 2.960"], "the reactants' complex": ["N 0.971 1.776 0.073", "Si 1.671 0.172 -0.040", "O 1.394 -0.640 1.371", "Si 0.659 -0.854 -1.909", "Si 4.016 0.198 -0.256", "O -1.141 -0.889 2.183", "O -2.585 -2.293 0.272", "O -3.318 0.180 -0.688", "O -1.657 1.572 1.008", "H -0.723 1.707 0.674", "H 0.858 2.271 -0.815", "H -3.375 -2.739 0.610", "H 1.155 -0.232 -3.168", "H -0.822 -0.725 -1.885", "H 1.006 -2.300 -1.944", "H 4.409 0.922 -1.496", "H 4.578 -1.179 -0.332", "H 4.647 0.891 0.901", "H -1.430 0.014 1.920", "H 0.449 -0.777 1.673", "H -1.639 -1.480 1.570", "H 1.428 2.415 0.728", "H -2.916 -1.451 -0.130", "H -2.979 0.280 -1.591", "H -1.928 2.414 1.403", "H -2.729 0.747 -0.133"], "saddle 1": ["N 0.157 1.889 -0.670", "Si -0.407 0.047 -0.465", "O 1.145 -0.514 -0.441", "Si -1.604 -0.174 -2.473", "Si -1.557 0.289 1.564", "O 1.571 2.605 1.748", "O -0.978 -2.085 -0.115", "O 2.633 0.081 1.759", "O 1.228 -2.993 -0.717", "H 0.683 2.222 0.168", "H -0.630 2.536 -0.797", "H 2.110 -0.198 0.965", "H -1.695 1.103 -3.234", "H -0.932 -1.184 -3.335", "H -2.986 -0.649 -2.196", "H -1.683 1.712 1.990", "H -2.928 -0.273 1.450", "H -0.832 -0.445 2.635", "H 1.973 1.709 1.875", "H 0.934 2.701 2.473", "H -1.769 -2.479 -0.511", "H 1.278 -1.559 -0.598", "H 2.321 -0.489 2.478", "H -0.112 -2.639 -0.422", "H 0.776 2.017 -1.479", "H 1.303 -3.231 -1.652"], "intermediate 1": ["N 2.086 -0.088 -0.903", "Si 0.152 -0.992 -0.186", "O -0.428 -0.005 -1.445", "Si 1.149 -3.034 -0.811", "Si 0.736 0.002 1.864", "O -0.054 2.700 -1.100", "O -1.391 -1.583 0.370", "O -1.749 2.824 1.066", "O -3.228 0.439 1.031", "H 2.071 0.932 -0.814", "H 2.929 -0.414 -0.420", "H -1.123 2.829 0.301", "H 0.174 -4.159 -0.825", "H 1.778 -2.959 -2.160", "H 2.229 -3.389 0.153", "H 1.147 1.423 1.692", "H -0.354 -0.041 2.875", "H 1.910 -0.717 2.436", "H -0.171 1.746 -1.324", "H -0.376 3.185 -1.874", "H -1.856 -2.212 -0.203", "H -1.391 -0.067 -1.544", "H -1.184 2.896 1.850", "H -2.597 -0.283 0.817", "H 2.222 -0.286 -1.898", "H -2.680 1.255 1.050"], "saddle 2": ["N -0.906 0.846 1.522", "Si -0.413 0.701 -0.279", "O -0.752 -0.916 -0.396", "Si -1.751 2.199 -1.452", "Si -0.003 -0.051 -3.534", "O 0.741 -0.977 2.986", "O -0.226 -2.952 1.417", "O 1.149 1.142 -0.245", "O 2.793 0.048 1.519", "H -0.335 0.221 2.139", "H -0.787 1.801 1.880", "H -0.675 -1.145 -1.355", "H -2.273 3.262 -0.541", "H -2.912 1.474 -2.022", "H -0.974 2.863 -2.526", "H 1.127 0.924 -3.829", "H -0.947 0.374 -4.650", "H 0.597 -1.273 -4.224", "H 0.429 -1.808 2.541", "H 0.446 -3.542 1.042", "H 2.150 -0.385 2.133", "H -0.417 -2.298 0.706", "H 0.702 -1.139 3.940", "H 1.799 0.713 0.388", "H -1.890 0.594 1.685", "H 3.329 -0.674 1.157"], "the products' complex": ["N -0.430 1.211 1.489", "Si -0.480 -0.113 -0.072", "O -0.386 -1.264 1.150", "Si 1.491 0.823 -0.970", "Si 3.894 1.408 2.284", "O -1.948 0.607 -0.414", "O -0.537 -1.368 -1.315", "O -3.763 -0.577 -2.158", "O -2.683 -3.021 -1.431", "H 0.411 1.114 2.066", "H -1.232 1.069 2.111", "H -0.343 -2.172 0.818", "H 1.304 1.126 -2.419", "H 1.960 2.082 -0.321", "H 2.619 -0.149 -0.884", "H 4.642 1.101 3.529", "H 4.762 1.152 1.109", "H 2.689 0.545 2.208", "H -2.956 -3.272 -0.536", "H -2.506 0.188 -1.109", "H -0.469 2.186 1.177", "H -0.571 -1.040 -2.225", "H -3.599 -0.463 -3.107", "H -3.501 -1.509 -1.965", "H -1.847 -2.496 -1.311", "H 3.479 2.832 2.297"]}, "run_times": ["search by a learned potential (OrbMol-v2) plus a model of solvation (26 atoms): 656 s on 32 vCPUs (AMD EPYC).", "convergence of saddles, with the descents to their ends, by B3LYP-D4 in C-PCM water, in PySCF, 4 runs (26 atoms): 565 to 745 s each on 8 vCPUs (AMD EPYC).", "relaxation of the lowest candidates by B3LYP-D4 in C-PCM water, in PySCF, 3 runs (26 atoms): 414 to 695 s each on 8 vCPUs (AMD EPYC).", "vibrations by B3LYP-D4 in C-PCM water, in PySCF, 6 runs (14 to 26 atoms): 129 to 779 s each on 16 vCPUs (AMD EPYC).", "def2-TZVPD single points in PySCF, in four functionals in SMD water, and in ωB97M-V also in C-PCM and a vacuum, 12 runs (3 to 26 atoms): 18 to 827 s each on 4 vCPUs (AMD EPYC, Intel Xeon).", "search by a learned potential (OrbMol-v2) plus a model of solvation, 3 runs (12 to 14 atoms): 90 to 287 s each on 16 vCPUs (AMD EPYC, Intel Xeon).", "relaxation of the lowest candidates by B3LYP-D4 in C-PCM water, in PySCF, 5 runs (3 to 14 atoms): 15 to 133 s each on 4 vCPUs (AMD EPYC).", "vibrations by B3LYP-D4 in C-PCM water, in PySCF, 4 runs (3 to 12 atoms): 7 to 235 s each on 4 vCPUs (AMD EPYC, Intel Xeon).", "search by a learned potential (OrbMol-v2) plus a model of solvation, 2 runs (3 to 5 atoms): 10 to 16 s each on 4 vCPUs (AMD EPYC)."]}